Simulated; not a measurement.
{"formula": "C18H18INOS", "space_group": "P-1", "property": "relaxed structure and formation energy", "method": {"name": "r²SCAN+rVV10", "program": "dft", "known_error": "On molecular and organic crystals with hydrogen in our tests, none with a Hubbard U, it put 14 formation energies 0.1 eV per atom below their measured enthalpies, and made volumes 5% too small, on average. Its competing phases and elements may have used any of our builds. Put on one zero, their energies agreed within 0.13 meV per atom in nine of ten, but about one magnetic run in fifty ended in another state."}, "notes": ["The values with spin–orbit coupling rest on a further run, with no atom moved. All the others leave it out.", "The hull is built from a list of measured and predicted phases of these elements, in the same method. Most of those were relaxed by a learned potential and then loosely by DFT, which in a few left the potential's cell as it was.", "The formation energy leaves out zero-point energy, which matters with so much hydrogen.", "The cohesive energy is relative to free atoms, and not to free molecules.", "An organic compound can lie far above the hull and still keep, since its bonds change only over high barriers.", "The groups are judged by their atoms' distances, and leave out bonds to metals.", "A label such as C1 counts that element's sites, in the structure's order.", "The formation energy is relative to graphite, H₂ molecules, O₂ molecules, N₂ molecules, orthorhombic S₈ and solid I₂.", "Our list of phases has no other structure of this formula, so none was compared.", "With spin–orbit coupling a gap in r²SCAN+rVV10 is usually too narrow, so it needn't be nearer the real one than the gap without."], "caution": "Some of these results are doubtful; see the notes after them.", "structure": {"cell": {"a": 7.415, "b": 10.153, "c": 11.273, "alpha": 98.05, "beta": 98.4, "gamma": 90.6}, "sites": [["C", "2i", 0.013, 0.3913, 0.3105], ["C", "2i", 0.023, 0.8486, 0.7045], ["C", "2i", 0.0552, 0.7314, 0.7542], ["C", "2i", 0.0769, 0.1611, 0.4106], ["C", "2i", 0.116, 0.3999, 0.4246], ["C", "2i", 0.1137, 0.8638, 0.0552], ["C", "2i", 0.1462, 0.2834, 0.4748], ["C", "2i", 0.165, 0.5903, 0.8889], ["C", "2i", 0.23, 0.8312, 0.9553], ["C", "2i", 0.2591, 0.5548, 0.9974], ["C", "2i", 0.2678, 0.4282, 0.0245], ["C", "2i", 0.3599, 0.3925, 0.1358], ["C", "2i", 0.3722, 0.2578, 0.1518], ["C", "2i", 0.3838, 0.8428, 0.5143], ["C", "2i", 0.4379, 0.4888, 0.2328], ["C", "2i", 0.4578, 0.2189, 0.2584], ["C", "2i", 0.4667, 0.6832, 0.6468], ["C", "2i", 0.4775, 0.5482, 0.661], ["H", "2i", -0.0254, 0.8865, 0.0194], ["H", "2i", 0.0779, 0.9442, 0.7517], ["H", "2i", 0.102, 0.0716, 0.452], ["H", "2i", 0.1072, 0.7819, 0.1079], ["H", "2i", 0.1699, 0.4955, 0.472], ["H", "2i", 0.1751, 0.9499, 0.1175], ["H", "2i", 0.2244, 0.2857, 0.5644], ["H", "2i", 0.2033, 0.3466, 0.9584], ["H", "2i", 0.243, 0.9147, 0.9056], ["H", "2i", 0.317, 0.1824, 0.0768], ["H", "2i", 0.3303, 0.6355, 0.0607], ["H", "2i", 0.3149, 0.9069, 0.5786], ["H", "2i", 0.3132, 0.8396, 0.4223], ["H", "2i", 0.3679, 0.8081, 0.9933], ["H", "2i", 0.4231, 0.4733, 0.586], ["H", "2i", 0.4327, 0.5941, 0.2256], ["H", "2i", 0.4678, 0.114, 0.2664], ["H", "2i", 0.476, 0.1206, 0.4812], ["O", "2i", 0.3827, 0.7079, 0.5385], ["N", "2i", 0.1532, 0.7171, 0.8661], ["S", "2i", 0.0528, 0.4794, 0.7702], ["I", "2i", 0.363, 0.1546, 0.7834]], "relaxed_in": "r²SCAN+rVV10", "before_relaxation": {"source": "a measured one from the Crystallography Open Database", "space_group": "P-1", "cell": {"a": 7.702, "b": 10.339, "c": 11.334, "alpha": 97.09, "beta": 99.28, "gamma": 91.95}, "sites": [["C", "2i", 0.0082, 0.3891, 0.307], ["C", "2i", 0.0266, 0.8462, 0.7063], ["C", "2i", 0.0588, 0.7308, 0.7559], ["C", "2i", 0.0743, 0.1645, 0.4076], ["C", "2i", 0.111, 0.3988, 0.4204], ["C", "2i", 0.1258, 0.8621, 0.0538], ["C", "2i", 0.1423, 0.2854, 0.4704], ["C", "2i", 0.17, 0.5936, 0.8904], ["C", "2i", 0.2371, 0.8309, 0.9556], ["C", "2i", 0.2644, 0.5576, 0.9998], ["C", "2i", 0.2731, 0.4344, 0.0254], ["C", "2i", 0.3633, 0.3967, 0.137], ["C", "2i", 0.3738, 0.2646, 0.1514], ["C", "2i", 0.3851, 0.8399, 0.5146], ["C", "2i", 0.4412, 0.4891, 0.2342], ["C", "2i", 0.458, 0.2243, 0.2572], ["C", "2i", 0.4669, 0.6821, 0.6481], ["C", "2i", 0.4758, 0.5498, 0.6606], ["H", "2i", 0.009, 0.8799, 0.0177], ["H", "2i", 0.0709, 0.9268, 0.7478], ["H", "2i", 0.0974, 0.0893, 0.4433], ["H", "2i", 0.1201, 0.7889, 0.0977], ["H", "2i", 0.1574, 0.4793, 0.4612], ["H", "2i", 0.1779, 0.9372, 0.1078], ["H", "2i", 0.2093, 0.2891, 0.5469], ["H", "2i", 0.2171, 0.3685, 0.967], ["H", "2i", 0.247, 0.9064, 0.9136], ["H", "2i", 0.3227, 0.202, 0.0882], ["H", "2i", 0.3234, 0.6236, 0.0568], ["H", "2i", 0.3253, 0.8919, 0.5699], ["H", "2i", 0.3269, 0.8431, 0.4336], ["H", "2i", 0.3547, 0.8122, 0.9922], ["H", "2i", 0.425, 0.4874, 0.597], ["H", "2i", 0.4364, 0.5776, 0.2272], ["H", "2i", 0.4642, 0.1359, 0.2646], ["H", "2i", 0.495, 0.1266, 0.4766], ["O", "2i", 0.3825, 0.7077, 0.5397], ["N", "2i", 0.1587, 0.7172, 0.8678], ["S", "2i", 0.058, 0.4842, 0.7746], ["I", "2i", 0.3532, 0.1543, 0.7849]]}}, "values": {"formation_energy_eV_per_atom": -0.074, "energy_above_hull_meV_per_atom": 177, "cohesive_energy_eV_per_atom": 4.9, "band_gap_eV": 1.74, "gap_is_direct": false, "least_direct_gap_eV": 1.76, "density_g_per_cm3": 1.69, "volume_Å3_per_atom": 10.39, "magnetic_order": "none", "formation_energy_with_spin_orbit_eV_per_atom": -0.074, "band_gap_with_spin_orbit_eV": 1.54, "least_direct_gap_with_spin_orbit_eV": 1.58, "covalent_groups_of_non_metals_per_formula_unit": {"C18H18NOS": 1}, "dimensions_of_bonding": 0, "is_polar": false, "nearest_neighbours_Å": {"C–H": 1.08, "C–O": 1.34, "C–N": 1.35, "C–C": 1.36, "C–S": 1.73, "H–I": 2.94}, "neighbours": {"C1": "2 C at 1.39 and 1.40 Å (121° apart) and 1 S at 1.73 Å", "C2, C4, C5, C7, C10, C11, C13, C15, C16 and C18": "1 H at 1.08 to 1.09 Å and 2 C at 1.36 to 1.43 Å (C–C–C 118 to 124°)", "C3": "1 N at 1.39 Å and 2 C at 1.39 and 1.40 Å", "C6": "3 H at 1.09 Å and 1 C at 1.52 Å", "C8": "1 N at 1.35 Å, 1 C at 1.41 Å (N–C–C 123°) and 1 S at 1.73 Å", "C9": "2 H at 1.09 Å (107° apart), 1 N at 1.47 Å and 1 C at 1.52 Å (N–C–C 112°)", "C12": "3 C (2 at 1.41 and 1 at 1.43 Å)", "C14": "3 H at 1.09 Å and 1 O at 1.43 Å", "C17": "1 O at 1.34 Å and 2 C at 1.40 Å", "H1, H2, H3, H4, H5, H6, H7, H8, H9, H10, H11, H12, H13, H14, H15, H16, H17 and H18": "1 C at 1.08 to 1.09 Å", "O": "2 C at 1.34 and 1.43 Å (118° apart)", "N": "3 C (1 at 1.35, 1 at 1.39 and 1 at 1.47 Å)", "S": "2 C at 1.73 Å (91° apart)", "I": "6 H at 2.94 to 3.03 Å"}, "lowest_mixture_of_other_formulas": [{"formula": "CH4", "space_group": "I-43m", "share_of_atoms": 0.375, "formation_energy_eV_per_atom": -0.258, "structure_is_from": "the Materials Project"}, {"formula": "C", "share_of_atoms": 0.375}, {"formula": "NH4I", "space_group": "P4/nmm", "share_of_atoms": 0.15, "formation_energy_eV_per_atom": -0.499, "structure_is_from": "the Materials Project"}, {"formula": "H2O", "space_group": "R-3", "share_of_atoms": 0.075, "formation_energy_eV_per_atom": -1.067, "structure_is_from": "the Materials Project"}, {"formula": "S", "share_of_atoms": 0.025}], "energy_above_that_mixture_meV_per_atom": 177}, "measured": ["Measured at an unlisted temperature: a = 7.702 Å, b = 10.339 Å, c = 11.334 Å, α = 97.09°, β = 99.28° and γ = 91.95° (Mekhzoum et al., RSC Adv., 2016; COD 7227172). The relaxed volume is 5.9% smaller. In the measured cell, the relaxed fractional coordinates put every atom but H within 0.10 Å of its measured place, and every H within 0.28 Å. A measured place of H is often rough, above all where it was found with X-rays, which hardly see H and put it too near the atom that it is bonded to."], "notes_on_the_results": {"notes": ["DFT reaches this structure both by itself and after a learned potential has taken the relaxation's first steps. No distortion of lower symmetry was looked for, except any that an order of spins or orbitals brings, so the crystal may be unstable against one.", "Its volume ends 6% smaller than in the measured structure from which it began. The calculation leaves out thermal and zero-point expansion.", "The strongest bonds, judged by their lengths, form separate C₁₈H₁₈ONS groups and single I atoms, and the shortest contact between those is H–H at 2.15 Å. That joins two of one kind of part, and not parts of different kinds. Between atoms other than H it is C–C at 3.15 Å.", "No moments survive from a start with parallel spins.", "The band gap is indirect, from the zone-boundary point k = (0.5, 0, −0.5) to the zone-boundary point k = (0, 0.5, −0.5). The least direct gap lies at the zone-boundary point k = (0.5, 0, −0.5). Here k is in the reciprocal axes of the conventional cell.", "In our tests on crystals of molecules, so narrow a gap in r²SCAN+rVV10 was typically 25 to 40% narrower than HSE06's, which may itself be too narrow."]}, "run_times": {"relaxation_and_ground_state": ["The learned potential PET-MAD, first guess at the structure, which DFT may not use (80 atoms): 34 s on 4 vCPUs (Intel Xeon).", "r²SCAN+rVV10 single point, 3 runs (80 atoms): from 12 s to 13 s (both of those: 12 k-points, spin-polarised) on 16 vCPUs, summing to 37 s.", "r²SCAN+rVV10 relaxation, 5 runs (80 atoms): from 11 s (12 k-points, 2 steps) to 42 s (54 k-points, 2 steps) on 16 vCPUs, summing to 2.2 min.", "r²SCAN+rVV10 single point with band energies, 2 runs (80 atoms, 12 k-points): 25 s (bands at 68 k-points) and 54 s (bands at 84 k-points) on 16 vCPUs.", "r²SCAN+rVV10+SOC single point with band energies, 2 runs (80 atoms, 8 k-points): 40 s (bands at 11 k-points) and 55 s (with a search for the band edges over many further k-points) on 16 vCPUs (Intel Xeon).", "Together these used 94 vCPU-minutes."]}}